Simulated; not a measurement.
{"material": "amorphous Ta₈₂Zr₁₀Si₈ oxide", "nominal_atomic_percent": {"O": 70.67, "Si": 2.35, "Ta": 24.05, "Zr": 2.93}, "how_its_cells_were_made": "The learned potential PET-MAD-S 1.6 cooled 6 melts of about 100 atoms (starting temperature 4200 to 4500 K) at 92 to 99 K/ps, with its pressure corrected to DFT's, to 45% of their starting temperature, and then to 300 K in a few ps. VASP, in r²SCAN+rVV10 without spin, then relaxed each glass's atoms and volume at 0 K. Springs kept the hot anions from pairing. So fast a quench leaves more disorder than a real glass has, and the composition may really crystallise or unmix.", "cells": 6, "density": {"method": "The volume that VASP's r²SCAN+rVV10 gave after the learned potential's quench.", "known_error": "It was 4% from the measured density (root mean square) in 45 oxide glasses and dense films.", "g_per_cm3": 6.86}, "thermal_conductivity": {"method": "Calculated by the harmonic theory of Allen and Feldman, in r²SCAN+rVV10 without spin, by our plane-wave PAW DFT code. That relaxed each cell's atoms again at its volume, to 0.003 eV/Å, and found its force constants by perturbation theory, at 500 eV and Γ. They were interpolated to 4×4×4 wavevectors, with the long-ranged forces of the Born charges. A mode's diffusivity sums its couplings to the others by the heat flux, and we gave that sum's delta function a Gaussian's standard deviation of 1.1 to 1.2 meV, which is four spacings of the lower half of the modes. The modes have Bose–Einstein statistics, and the structure is frozen at every temperature. Anharmonicity, the long free paths of sound waves, any electrons' heat and a film's interfaces are left out.", "known_error": "It usually reads low, and it failed its check on films. For about 55 bulk oxide glasses at room temperature, it gave a median 0.8 of the measured value, and 0.65 to 1.1 for eight in ten. About a quarter of those were measured as diffusivities, which we multiplied by our own heat capacities. For 19 oxide and nitride films the median was 0.8 too, but that range was 0.5 to 1.6, and it predicted the changes between one laboratory's films no better than assuming none. In–Zn and In–Ga–Zn oxides read 0.45 to 0.75, and no oxide of Hf or Zr could be checked. Other temperatures are nearly unchecked, and the cold values can be much lower still, as Si₃N₄'s was at 100 K.", "numerical_tests": "In tests on three to fourteen oxide cells each, other k-points, a higher cutoff or HSE06 moved the value at 300 K by under 2%. Twice the atoms moved Al₂O₃'s by 2%, and SiO₂'s by −1 ± 8%. VASP's force constants, with our own sum, agreed within 3% in two cells.", "cautions": ["Some of these results are doubtful; see the notes after them."], "at_300_k_w_per_m_k": 0.645, "its_standard_error_over_the_cells": 0.01, "by_cell_at_300_k_w_per_m_k": {"1": 0.628, "2": 0.617, "3": 0.684, "4": 0.605, "5": 0.67, "6": 0.666}, "thermal_diffusivity_at_300_k_mm2_per_s": 0.3, "by_temperature_w_per_m_k": {"100 K": 0.349, "150 K": 0.462, "200 K": 0.542, "250 K": 0.601, "300 K": 0.645, "400 K": 0.705, "500 K": 0.741, "600 K": 0.763}, "notes_on_the_results": {"cautions": ["In cell 2, some interpolated modes away from Γ are imaginary, and are left out."]}}, "minimum_thermal_conductivity": {"method": "Cahill and Pohl's formula, for comparison, with the speeds of sound from Voigt's averages of VASP's r²SCAN+rVV10 elastic constants. For those a learned potential proposed how the ions follow a strain.", "known_error": "For about 75 oxides and nitrides, the value at 300 K was a median 1.0 times the measured one, and 0.7 to 1.6 for eight in ten. Such cells' Young's moduli average about a fifth under the measured ones, so the speeds are probably a tenth low.", "longitudinal_and_transverse_speeds_km_per_s": [3.84, 2.21], "at_300_k_w_per_m_k": 0.74, "at_high_temperature_w_per_m_k": 0.79}, "thermodynamics": {"method": "Our harmonic sums over the same r²SCAN+rVV10 modes of our DFT code, at constant volume.", "known_error": "They weren't checked against measurements. They leave out anharmonicity, expansion, the glass transition and the configurational entropy.", "heat_capacity_j_per_g_k": {"100 K": 0.136, "150 K": 0.199, "200 K": 0.248, "250 K": 0.285, "300 K": 0.313, "400 K": 0.351, "500 K": 0.374, "600 K": 0.389}, "vibrational_entropy_at_300_k_j_per_k_and_mole_of_atoms": 20.1, "zero_point_energy_mev_per_atom": 73.5}, "vibrations": {"method": "Our sums over the same harmonic r²SCAN+rVV10 modes and Allen–Feldman diffusivities of our DFT code, with the cells pooled. A participation ratio is 1 where all atoms share a mode's energy equally.", "known_error": "They weren't checked against measurements. In four cells of various glasses, VASP's wavenumbers agreed within about 5 cm⁻¹ (root mean square). So small a cell describes the lowest band poorly, and overstates a localised mode's participation ratio.", "columns": ["per cent of the modes", "their mean diffusivity in mm²/s", "per cent of the conductivity at 300 K", "their mean participation ratio at Γ", "per cent of the infrared intensity at Γ, by the Born charges of every cell"], "by_wavenumber_per_cm": {"0 to 100": [11.0, 0.518, 25.8, 0.26, 0.5], "100 to 200": [17.4, 0.33, 25.0, 0.35, 3.8], "200 to 300": [16.3, 0.283, 18.7, 0.39, 11.1], "300 to 400": [13.7, 0.249, 12.4, 0.34, 12.1], "400 to 500": [11.5, 0.181, 6.6, 0.23, 10.9], "500 to 600": [7.2, 0.146, 2.8, 0.15, 13.0], "600 to 700": [7.8, 0.219, 3.7, 0.19, 24.9], "700 to 800": [4.5, 0.232, 1.8, 0.18, 11.4], "800 to 900": [4.0, 0.354, 1.9, 0.21, 5.9], "900 to 1000": [4.6, 0.238, 1.1, 0.16, 3.9], "1000 to 1100": [1.9, 0.09, 0.1, 0.06, 2.1], "1100 to 1200": [0.1, 0.13, 0.0, 0.03, 0.3]}}, "dielectric_response": {"method": "Perturbation theory in r²SCAN+rVV10 by our DFT code, on a shifted 2×2×2 mesh, with the ions' part from the harmonic modes at Γ. One soft mode can dominate that part in a cell, so these are medians over every cell.", "known_error": "These weren't themselves checked against measurements. In 356 oxide cells both constants were a median 2% above those of a method in VASP, whose static constant erred by about 25% against measured oxides. That one was 1.6 to 1.8 times too high for five of nine films with much La or Zr, and only 0.4 to 0.6 of the four highest measured constants, those of Nb₂O₅, SrTa₂O₆, LaLuO₃ and a bismuth borate.", "electronic_dielectric_constant": 4.09, "static_dielectric_constant": 16.9, "mean_born_charges_e": {"O": -2.43, "Si": 4.08, "Ta": 6.11, "Zr": 5.52}}, "run_times": ["r²SCAN+rVV10 relaxation, perturbation theory with a field and Allen–Feldman sums in our DFT code, 6 runs (99 to 102 atoms): 416 to 611 s each on 16 vCPUs (AMD EPYC)."]}